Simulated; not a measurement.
{"formula": "Fe4PtAl5", "space_group": "P4/mmm", "property": "plasma frequency and Fermi velocity", "method": {"name": "r²SCAN", "program": "The DFT code and BoltzTraP2 26.3.1", "known_error": "In our tests on 28 metals, its plasma frequencies missed the measured ones by 13% in the median and were mostly too high, most of all in the magnets Fe and FeSn, at 1.7 and 2.6 times the measured."}, "notes": ["BoltzTraP2 interpolated the bands from 540 irreducible k-points. The sums over the Fermi surface are at 300 K, without spin–orbit coupling. The plasma frequency is Drude's, unscreened. All electrons are taken to have one mean free path λ, which isn't calculated. Correlations that make electrons heavier are left out.", "These are the figures of the magnetic order that is given, and can change much with that order.", "The remaining notes are on the crystal's structure and ground state.", "r²SCAN puts the magnetic metals Cr, Fe and Co too low in energy beside many of their compounds, so one that has been made can seem unstable, most of all where that element is among its competing phases.", "r²SCAN can give a metal moments that are too large, or that the real one lacks, and can choose the wrong order."], "values": {"plasma_frequency_eV": 3.41, "rms_fermi_velocity_1e5_m_per_s": 3.56, "resistivity_times_mean_free_path_1e-16_ohm_m2": 16.4, "lowest_plasma_frequency_eV": 2.07, "highest_plasma_frequency_eV": 3.91, "resistivity_times_mean_free_path_along_best_axis_1e-16_ohm_m2": 12.3, "resistivity_times_mean_free_path_along_worst_axis_1e-16_ohm_m2": 49.2}, "structure": {"cell": {"a": 2.988, "c": 14.219}, "sites": [["Fe", "2g", 0, 0, 0.2097], ["Fe", "2g", 0, 0, 0.4059], ["Pt", "1a", 0, 0, 0], ["Al", "1d", 0.5, 0.5, 0.5], ["Al", "2h", 0.5, 0.5, 0.1126], ["Al", "2h", 0.5, 0.5, 0.3035]], "relaxed_in": "r²SCAN", "starting_structure": "a calculated one from the Alexandria database"}, "ground_state": {"method": "r²SCAN", "program": "dft", "energy_above_hull_meV_per_atom": 91, "magnetic_order": "antiferromagnetic"}, "notes_on_the_results": {"notes": ["The plasma frequency is 3.91 eV in the ab plane and 2.07 along c, with a root mean square of 3.41. On their own k-mesh, these sums have 0.44 states per eV and atom at the Fermi level.", "The resistivity times λ is 12.3 × 10⁻¹⁶ Ω m² in the ab plane and 49.2 along c, with a harmonic mean of 16.4."]}, "run_times": {"this_property": ["r²SCAN single point with band energies, 8 runs (20 atoms, 392 k-points, spin-polarised): from 20 s (bands at 44 k-points) to 2.1 min (bands at 270 k-points) on 16 vCPUs (AMD EPYC), summing to 8.2 min.", "BoltzTraP2, band interpolation and Boltzmann transport, 4 runs (20 atoms, 24 bands): from 5 s (44 irreducible k-points) to 9 s (540 irreducible k-points) on 4 vCPUs (AMD EPYC), summing to 24 s.", "Together these used 2.2 vCPU-hours."]}}